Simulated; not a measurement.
{"formula": "PbYCuSe2S", "space_group": "Cmcm", "property": "Bader charges", "method": {"name": "r²SCAN, with Bader's analysis of the density", "program": "our DFT code", "known_error": "In our tests on over 100 crystals, our DFT code's and VASP's mean charges of an element differed by 0.01 e in the median, and by about 0.3 e at most, in perchlorates, where our DFT code's match a calculation with all the electrons."}, "notes": ["A Bader charge is not an oxidation state: in a salt it's usually smaller, and in an alloy it also counts how the atoms share the space.", "Our own script averages the atoms' charges, and gives any maximum of the density on a bond between two like atoms of a non-metal or metalloid to those atoms.", "The values leave out spin–orbit coupling.", "The remaining notes are on the crystal's structure and ground state.", "r²SCAN puts Cu's and Ag's filled d levels too high, so such a compound's gap is typically 0.6 to 1.1 eV too narrow, and can close.", "With spin–orbit coupling a gap in r²SCAN is usually too narrow, so it needn't be nearer the real one than the gap without."], "values": {"mean_charges_e": {"Pb": 1.11, "Y": 1.95, "Cu": 0.34, "Se": -1.1, "S": -1.2}, "mean_basin_volumes_Å3": {"Pb": 24.3, "Y": 14.5, "Cu": 13.8, "Se": 30.4, "S": 25.3}}, "structure": {"cell": {"a": 4.019, "b": 13.428, "c": 10.286}, "sites": [["Pb", "4c", 0, 0.2564, 0.25], ["Y", "4a", 0, 0, 0], ["Cu", "4c", 0, 0.5255, 0.25], ["Se", "8f", 0, 0.3576, 0.5664], ["S", "4c", 0, 0.9294, 0.25]], "relaxed_in": "r²SCAN", "starting_structure": "a calculated one from the Open Quantum Materials Database"}, "ground_state": {"method": "r²SCAN", "program": "our DFT code", "energy_above_hull_meV_per_atom": 12, "magnetic_order": "none"}, "run_times": {"this_property": ["Our DFT code, r²SCAN single point with Bader charges (12 atoms, 144 k-points): 40 s on 4 vCPUs (Intel Xeon)."]}}